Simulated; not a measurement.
{"material": "amorphous Hf₇₅Sr₂₅ oxynitride with 27% N", "family": "amorphous high-κ oxides", "design": {"base": "Hf", "second": "Sr", "second_percent": 25, "third": null, "third_percent": 0, "fourth": null, "fourth_percent": 0, "nitrogen": 27}, "nominal_atomic_percent": {"Hf": 29.51, "N": 16.38, "O": 44.28, "Sr": 9.84}, "method": "The learned potential PET-MAD-S 1.6 cooled 6 melts of about 98 atoms (starting temperature 4300 to 4500 K) at 94 to 99 K/ps, with its pressure corrected to DFT's, to 45% of their starting temperature, and then to 300 K in a few ps. r²SCAN+rVV10 then relaxed each glass's atoms and volume at 0 K. Springs kept the hot anions from pairing. So fast a quench leaves more disorder than a real glass has, and the composition may really crystallise or unmix. VASP then calculated the cells in r²SCAN+rVV10 at one k-point, without spin. A cell counts as relaxed if no force is over 0.15 eV/Å. A learned potential proposes how the ions follow a strain or a field, and directions in which it slides are pinned. That can leave one cell's modulus a fifth too high. The moduli are Voigt's averages, an upper bound. Neighbours are counted within 1.32 times the cation's usual distance to its three nearest anions, and their means are over the cations. The mean bond length averages each kind of bond's median. The formation energy is from the elements' crystals and molecules, whose runs had their own cutoff and k-meshes, with no correction. The electrons' responses are plain r²SCAN's. The spectrum is of independent electrons on a finer mesh, with the empty bands raised by HSE06's shift. Tauc's line is fitted where α is 30,000 to 200,000 per cm, and no gap is given where it ends well below the cells' lowest transitions. The index is at 633 nm, from ε∞ in a finite field, with that spectrum's dispersion.", "check_against_measurements": {"summary": "Against measurements on dense films and bulk glasses of oxides and oxynitrides, this method's mean error, and its root-mean-square error in a change, were: density 1% low and 5% (45 cases); Young's modulus 18% low and 21% (29 cases); index 1% high and 3% (34 cases); dielectric constant κ 3% low and 37% (76 cases); Tauc gap 13% low and 23% (31 cases, and 1 with no value). Over amorphous materials of all sorts, they were 1% high and 2% for 50 bond lengths, and 1% high and 13% for 53 coordination numbers. No formation energy or thermal conductivity was compared.", "properties": {"density": {"bar": "met", "least_change_taken_as_resolved": "12%"}, "Young's modulus": {"bar": "missed, with an error in a change of 21% (23% among films), against a bar of 11% and 64% for predicting no change", "least_change_taken_as_resolved": "26%"}, "refractive index": {"bar": "missed, with an error in a change of 4.1% among films, against a bar of 3.5% and 19% for predicting no change", "least_change_taken_as_resolved": "7%"}, "dielectric constant κ": {"bar": "missed, with an error in a change of 37% (45% among films), against a bar of 15% and 90% for predicting no change", "least_change_taken_as_resolved": "57%"}, "Tauc gap": {"bar": "missed, with an error in a change of 23%, against a bar of 9% and 39% for predicting no change", "least_change_taken_as_resolved": "26%"}, "mean bond length": {"bar": "missed, with an error in a change of 2.7% among films, against a bar of 2% and 22% for predicting no change", "least_change_taken_as_resolved": "4%"}, "mean coordination number": {"bar": "missed, with an error in a change of 13% (15% among films), against a bar of 10% and 69% for predicting no change", "least_change_taken_as_resolved": "17%"}}}, "density_g_per_cm3": {"mean": 8.198, "standard_error": 0.118, "cells": 6}, "youngs_modulus_gpa": {"mean": 109.865, "standard_error": 7.257, "cells": 6}, "refractive_index": {"mean": 2.159, "standard_error": 0.027, "cells": 4}, "static_dielectric_constant": {"mean": 18.238, "standard_error": 1.219, "cells": 4}, "tauc_gap_ev": {"mean": 3.563, "standard_error": 0.122, "cells": 4}, "mean_coordination": {"mean": 5.961, "standard_error": 0.074, "cells": 6}, "mean_bond_length_angstrom": {"mean": 2.246, "standard_error": 0.005, "cells": 6}, "formation_energy_ev_per_atom": {"mean": -3.062, "standard_error": 0.006, "cells": 6}, "reuss_lower_bound_on_youngs_modulus_gpa": 98.97, "neighbours": {"Hf": {"N": {"number": 1.914, "median_distance_angstrom": 2.125}, "O": {"number": 3.764, "median_distance_angstrom": 2.096}}, "N": {"Hf": {"number": 3.469, "median_distance_angstrom": 2.125}, "Sr": {"number": 0.677, "median_distance_angstrom": 2.789}}, "O": {"Hf": {"number": 2.5, "median_distance_angstrom": 2.096}, "Sr": {"number": 1.26, "median_distance_angstrom": 2.559}}, "Sr": {"N": {"number": 1.121, "median_distance_angstrom": 2.789}, "O": {"number": 5.69, "median_distance_angstrom": 2.559}}}, "spectrum": {"note": "Near and below the gap it includes the defect states that so fast a quench leaves.", "photon_energy_ev": [2.6, 3.1, 3.6, 4.1, 4.6, 5.1, 5.6, 6.1, 6.6], "epsilon_2": [0.0, 0.0, 0.044, 0.262, 0.974, 1.9, 2.826, 3.663, 4.205]}, "notes_on_the_results": {"remarks": ["HSE06's highest filled and lowest empty levels at Γ, which may be a defect's, lie 3.96, 3.34, 3.62, 3.70 eV apart in the cells. It puts the six levels on each side of the gap 0.83 eV further apart, on average, than r²SCAN does.", "Tauc's line is fitted to the cells' mean r²SCAN spectrum of independent electrons, raised by that much, where α is 30,000 to 200,000 cm⁻¹. α first reaches 10,000 cm⁻¹ at 4.00 eV and 100,000 cm⁻¹ at 4.70 eV.", "The cells' own indices are 2.206, 2.206, 2.113, 2.110, and those cells' mean density is 8.164 g/cm³."]}, "run_times": ["melt and quench on the learned potential PET-MAD-S 1.6 (with VASP's single points, to correct its pressure), 6 runs (97 to 99 atoms): 7,603 to 8,897 s each on 4 vCPUs (AMD EPYC).", "r²SCAN+rVV10 relaxation in VASP, 6 runs (97 to 99 atoms): 556 to 1,412 s each on 16 vCPUs (AMD EPYC).", "r²SCAN response to a field in VASP, 4 runs (97 to 99 atoms): 2,106 to 3,141 s each on 16 vCPUs (AMD EPYC).", "r²SCAN+rVV10 force constants in VASP, 4 runs (97 to 99 atoms): 1,042 to 2,688 s each on 16 vCPUs (AMD EPYC).", "r²SCAN+rVV10 elastic constants in VASP, 6 runs (97 to 99 atoms): 841 to 2,554 s each on 16 vCPUs (AMD EPYC, Intel Xeon).", "HSE06 levels in VASP, 4 runs (97 to 99 atoms): 260 to 483 s each on 16 vCPUs (AMD EPYC, Intel Xeon).", "r²SCAN optical spectrum in VASP, 4 runs (97 to 99 atoms): 613 to 1,167 s each on 16 vCPUs (AMD EPYC)."]}